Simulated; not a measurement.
{"formula": "CsTiF4", "space_group": "P4/nmm", "property": "refractive index and optical absorption", "method": {"name": "r²SCAN+U by independent particles, moved to HSE06's gap, without excitons, local fields, phonons or spin–orbit coupling", "program": "dft", "known_error": "We have no test on magnets, and in our tests on 54 other crystals with direct gaps over 1.2 eV, it missed the refractive index measured below the gap by 3% on average."}, "notes": ["In a magnet one shift for all transitions is crude, and those within an ion's own shell, which colour many such crystals, are missing.", "The onsets share the error of HSE06's gap. In our tests on 44 magnetic insulators of 3d metals, HSE06 missed the measured gap, mostly an edge of absorption, by 0.7 eV on average, and was usually too wide.", "The remaining notes are on the crystal's structure and ground state.", "In our tests on five chlorides and bromides, the gap in r²SCAN with a U was up to 1.5 eV too narrow. We have tested no fluoride, whose gap may be several eV too narrow.", "r²SCAN+U can choose the wrong magnetic order, or give one to a crystal that really has none.", "A U can give moments to a compound with one d electron that really has none, as it does the metal SrVO₃, and VO₂, whose ions really pair."], "caution": "Some of these results are doubtful; see the notes after them.", "values": {"refractive_index_at_long_wavelengths": 1.53, "electronic_permittivity": 2.34, "refractive_index_at_589_nm": 1.54, "refractive_index_at_589_nm_by_polarisation": {"across c": 1.53, "along c": 1.57}, "birefringence_at_long_wavelengths": 0.047, "birefringence_at_589_nm": 0.049, "abbe_number": 66, "onset_of_direct_absorption_at_1_per_μm_eV": 5.36, "onset_above_band_gap_eV": 1.83, "onset_of_direct_absorption_at_10_per_μm_eV": 5.39, "direct_absorption_at_589_nm_per_μm": 0, "efficiency_of_an_ideal_solar_cell_0.5_μm_thick_by_direct_absorption_percent": 0.0}, "structure": {"origin_choice": 2, "cell": {"a": 7.994, "c": 6.478}, "sites": [["Cs", "2a", 0.75, 0.25, 0], ["Cs", "2c", 0.25, 0.25, 0.0618], ["Ti", "4e", 0, 0, 0.5], ["F", "8i", 0.25, 0.5047, 0.4389], ["F", "8j", 0.0369, 0.0369, 0.7848]], "relaxed_in": "r²SCAN+U (U = 1.4 eV on Ti)", "starting_structure": "a measured one from the Crystallography Open Database"}, "ground_state": {"method": "r²SCAN+U", "program": "dft", "energy_above_hull_meV_per_atom": 0, "magnetic_order": "antiferromagnetic"}, "notes_on_the_results": {"notes": ["Every transition is moved up by 1.27 eV, which makes the least direct gap 3.52 eV, as in HSE06. That is also its band gap.", "The transition across r²SCAN+U's least direct gap, at Z, is forbidden or nearly so: its Kane energy 2|p|²/m is under 0.01 eV. No transition at that point up to 3.0 eV higher has a mean Kane energy of 1 eV.", "Direct absorption that is under 1 per μm, but can still matter in a thick piece, begins at the least direct gap of 3.52 eV.", "Some polarisation reaches 1 per μm at 5.35 eV, but from 5.62 to 8.02 eV none does, and only at 8.03 eV do they all. By axis, it is first reached at 5.35 eV across c and 8.03 eV along c. In between, the strongest absorption falls back to 0.00 per μm, at 5.98 eV.", "Up to 11 eV, the mean ε₂, smoothed, has peaks of 0.59 at 5.5 eV, 2.1 at 8.3 eV, 1.6 at 9.1 eV and 1.6 at 10.5 eV.", "A weaker band lies below the main absorption, and the onset at 1 per μm may be either's."]}, "run_times": {"this_property": ["HSE06 single point (24 atoms, 16 k-points, spin-polarised): 30 s on 16 vCPUs (AMD EPYC).", "r²SCAN+U single point with independent-particle optics, 2 runs (24 atoms, 96 k-points, spin-polarised): 45 s (1 k-point for the optics, 57 empty bands) and 41 min (103 empty bands) on 16 vCPUs (AMD EPYC).", "Together these used 11 vCPU-hours."]}}